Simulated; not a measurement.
{"material": "amorphous Ge₄₉Se₄₀Te₁₁", "family": "selector and phase-change alloys", "design": {"base": "Ge", "second": "Te", "second_percent": 11, "third": "Se", "third_percent": 40, "fourth": null, "fourth_percent": 0}, "nominal_atomic_percent": {"Ge": 49.0, "Se": 40.0, "Te": 11.0}, "method": "One cell of this glass, which learned potentials quenched from the melt and DFT then relaxed. One cell's values scatter about the glass's. The melts were cooled under a load, which was chosen to bring six trial glasses near their measured densities. So fast a quench leaves more disorder than a real glass has, and the composition may really crystallise or unmix. VASP then calculated the cells in r²SCAN+rVV10 at one k-point, without spin. A cell counts as relaxed if no force is over 0.15 eV/Å. A learned potential proposes how the ions follow a strain or a field, and directions in which it slides are pinned. That can leave one cell's modulus a fifth too high. The moduli are Voigt's averages, an upper bound. Neighbours are counted within 0.4 Å of the sum of their covalent radii but not across four-membered rings, and their means are over the atoms. The mean bond length averages each kind of bond's median. The formation energy is from the elements' crystals and molecules, whose runs had their own cutoff and k-meshes, with no correction. The electrons' responses are plain r²SCAN's. The spectrum is of independent electrons on a finer mesh, with the empty bands raised by HSE06's shift. Tauc's line is fitted where α is 100,000 to 400,000 per cm. The index is at 1550 nm, from that spectrum alone. The index leaves out the defects' absorption, below the Tauc gap or under 0.25 eV in r²SCAN. A nearly gapless cell's index can be a fifth from the others'.", "check_against_measurements": {"summary": "Against measurements on chalcogenide films and glasses, this method's mean error, and its root-mean-square error in a change, were: density 3% low and 4% (32 cases, and 1 with no value); Young's modulus 14% low and 20% (32 cases); index 7% high and 11% (18 cases); dielectric constant κ 4% high and 24% (8 cases, and 2 with no value); Tauc gap 22% low and 29% (27 cases). Over amorphous materials of all sorts, they were 1% high and 2% for 50 bond lengths, and 1% high and 13% for 53 coordination numbers. Between like materials the Tauc gap did no better than predicting no change. There were too few cases to judge dielectric constant κ. No formation energy or thermal conductivity was compared.", "properties": {"density": {"bar": "met", "least_change_taken_as_resolved": "10%"}, "Young's modulus": {"bar": "missed, with an error in a change of 20%, against a bar of 13% and 44% for predicting no change", "least_change_taken_as_resolved": "22%"}, "refractive index": {"bar": "missed, with an error in a change of 11%, against a bar of 3.5% and 22% for predicting no change", "least_change_taken_as_resolved": "13%"}, "mean bond length": {"bar": "missed, with an error in a change of 2.7% among films, against a bar of 2% and 22% for predicting no change", "least_change_taken_as_resolved": "4%"}, "mean coordination number": {"bar": "missed, with an error in a change of 13% (15% among films), against a bar of 10% and 69% for predicting no change", "least_change_taken_as_resolved": "17%"}}, "failed": {"Tauc gap, between like materials": "an error in a change of 29%, against a bar of 9% and 24% for predicting no change"}}, "atoms_in_the_cell": {"Ge": 49, "Se": 40, "Te": 11}, "density_g_per_cm3": 5.066, "youngs_modulus_gpa": 31.212, "mean_coordination": 2.94, "mean_bond_length_angstrom": 2.528, "formation_energy_ev_per_atom": -0.099, "refractive_index": 3.964, "tauc_gap_ev": 0.615, "bulk_modulus_gpa": 23.566, "shear_modulus_gpa": 12.199, "hse06_gap_between_levels_at_gamma_ev": 0.747, "failures": ["It gave no response to a field. Its ε∞ was very uneven or far too large, as a level in the gap can make it, and is left out."], "structure_from_the_learned_potential": {"cubic_cell_side_angstrom": 13.913, "positions_angstrom": {"Ge": [[7.566, 11.224, 7.49], [4.486, 12.169, 9.709], [4.914, 2.138, 9.17], [6.758, 10.015, 2.378], [8.796, 1.412, 3.975], [9.436, 4.022, 8.881], [4.041, 7.142, 3.049], [10.086, 12.596, 1.145], [1.419, 2.82, 7.684], [6.582, 13.167, 13.472], [0.194, 3.71, 0.176], [4.593, 8.124, 8.226], [3.78, 8.255, 12.135], [4.992, 11.79, 2.539], [2.729, 12.426, 5.269], [5.902, 6.903, 11.942], [11.675, 7.619, 8.169], [12.321, 10.014, 8.696], [1.977, 8.497, 3.489], [10.497, 7.774, 1.683], [11.583, 5.368, 1.543], [7.723, 1.822, 6.243], [9.05, 3.902, 3.352], [13.493, 12.611, 13.332], [10.015, 10.146, 11.601], [3.294, 11.324, 0.758], [12.804, 9.112, 4.871], [1.531, 10.721, 6.786], [7.909, 8.969, 12.614], [4.06, 2.133, 5.166], [5.608, 4.185, 4.693], [2.57, 5.112, 0.024], [1.416, 10.422, 2.044], [0.943, 5.214, 3.937], [8.393, 9.251, 4.138], [9.713, 1.092, 12.206], [2.07, 2.044, 11.911], [1.641, 0.502, 2.24], [9.514, 12.357, 5.396], [0.254, 9.142, 12.438], [10.674, 6.232, 11.787], [5.469, 1.092, 6.985], [3.924, 4.414, 9.317], [13.103, 4.141, 8.106], [6.38, 1.68, 11.087], [11.685, 0.988, 9.967], [12.161, 1.998, 13.395], [11.251, 1.581, 6.7], [2.336, 10.726, 9.18]], "Se": [[11.698, 3.554, 10.036], [7.2, 4.137, 6.543], [12.935, 5.746, 13.461], [9.268, 1.123, 7.992], [7.853, 13.129, 3.709], [3.031, 4.637, 7.159], [13.318, 3.768, 2.571], [5.597, 6.15, 9.518], [7.507, 9.072, 6.323], [12.495, 0.253, 1.167], [8.531, 0.631, 0.471], [13.636, 0.964, 11.573], [10.404, 10.547, 3.898], [5.514, 8.145, 1.407], [2.251, 13.356, 0.059], [13.596, 6.406, 8.782], [10.858, 12.189, 12.646], [8.814, 7.074, 3.334], [13.002, 11.111, 6.656], [2.201, 7.559, 13.806], [9.052, 6.95, 13.598], [5.141, 1.299, 13.022], [6.69, 3.673, 2.653], [5.232, 6.566, 5.015], [5.01, 12.651, 7.22], [1.674, 1.927, 5.387], [4.093, 10.566, 4.396], [8.3, 10.522, 0.644], [9.964, 3.668, 1.056], [13.04, 0.64, 7.876], [11.245, 7.516, 5.88], [4.154, 10.612, 12.557], [0.163, 7.159, 2.689], [11.463, 3.917, 6.27], [11.071, 0.433, 4.629], [13.34, 10.177, 0.711], [3.135, 4.934, 2.528], [0.822, 12.282, 3.45], [2.602, 8.368, 9.887], [11.856, 8.518, 11.557]], "Te": [[5.116, 4.764, 13.237], [7.709, 13.346, 10.892], [1.795, 4.567, 10.818], [1.487, 8.179, 6.049], [0.065, 11.342, 10.382], [9.388, 6.946, 9.274], [10.108, 11.262, 9.176], [2.677, 0.851, 9.485], [4.394, 0.567, 2.95], [8.29, 3.466, 11.479], [6.183, 9.93, 9.57]]}}, "structure_relaxed_by_dft": {"cubic_cell_side_angstrom": 13.86, "positions_angstrom": {"Ge": [[7.554, 11.12, 7.318], [4.618, 12.101, 9.755], [4.913, 2.105, 9.286], [6.769, 9.99, 2.331], [8.659, 1.249, 3.869], [9.339, 4.001, 8.823], [4.023, 7.137, 2.986], [10.051, 12.466, 1.143], [1.177, 2.52, 7.685], [6.41, 13.196, 13.654], [0.147, 3.51, 0.344], [4.506, 8.03, 8.1], [3.785, 8.169, 12.071], [4.925, 11.638, 2.539], [2.742, 12.43, 5.263], [5.91, 6.861, 11.787], [11.642, 7.642, 8.101], [12.233, 10.032, 8.638], [2.001, 8.519, 3.427], [10.519, 7.723, 1.585], [11.522, 5.336, 1.471], [7.613, 1.823, 6.145], [8.932, 3.821, 3.335], [13.431, 12.58, 13.271], [9.891, 10.142, 11.504], [3.336, 11.241, 0.668], [12.821, 9.042, 4.773], [1.576, 10.692, 6.784], [7.819, 8.854, 12.461], [3.864, 2.835, 5.75], [5.605, 4.309, 4.663], [2.611, 5.017, 13.817], [1.423, 10.388, 1.919], [0.857, 5.234, 4.012], [8.455, 9.206, 4.043], [9.674, 0.988, 12.227], [2.132, 2.039, 12.034], [1.96, 0.528, 2.149], [9.759, 12.188, 5.425], [0.246, 9.056, 12.3], [10.66, 6.194, 11.694], [5.376, 1.222, 7.028], [3.9, 4.351, 9.297], [13.026, 4.17, 7.98], [6.367, 1.805, 11.216], [11.679, 1.023, 9.969], [11.984, 1.956, 13.47], [11.121, 1.66, 6.616], [2.38, 10.72, 9.21]], "Se": [[11.611, 3.564, 9.937], [7.198, 4.187, 6.505], [12.93, 5.548, 13.353], [9.149, 1.1, 7.907], [7.841, 12.796, 3.944], [2.94, 4.663, 7.135], [13.075, 3.784, 2.721], [5.6, 6.082, 9.384], [7.676, 8.926, 6.251], [12.375, 0.173, 1.24], [8.512, 0.632, 0.571], [13.568, 1.067, 11.631], [10.51, 10.442, 3.738], [5.56, 8.078, 1.376], [2.264, 13.251, 13.807], [13.541, 6.403, 8.753], [10.782, 12.173, 12.568], [8.842, 7.003, 3.237], [12.994, 11.1, 6.614], [2.241, 7.477, 13.759], [8.996, 6.884, 13.478], [5.108, 1.474, 13.182], [6.568, 3.727, 2.609], [5.244, 6.656, 4.972], [4.908, 12.74, 7.209], [1.692, 2.051, 5.184], [4.066, 10.466, 4.478], [8.13, 10.547, 0.454], [9.844, 3.64, 1.055], [12.952, 0.687, 7.783], [11.248, 7.445, 5.813], [4.265, 10.516, 12.452], [0.075, 7.188, 2.724], [11.255, 4.014, 6.241], [11.019, 0.509, 4.535], [13.274, 10.112, 0.626], [3.081, 4.935, 2.544], [0.907, 12.301, 3.285], [2.59, 8.324, 9.839], [11.751, 8.518, 11.53]], "Te": [[5.203, 4.833, 13.214], [7.481, 13.301, 11.015], [1.797, 4.528, 10.796], [1.491, 8.16, 5.993], [0.043, 11.275, 10.373], [9.351, 6.944, 9.203], [10.013, 11.316, 9.085], [2.795, 0.659, 9.795], [4.649, 0.329, 2.911], [8.359, 3.49, 11.469], [6.255, 9.795, 9.362]]}}, "run_times": ["melt and quench on a learned NEP in LAMMPS, and an anneal on PET-MAD-S 1.6, 6 runs (100 atoms): 1,473 to 1,800 s each on 4 vCPUs (AMD EPYC).", "r²SCAN+rVV10 relaxation in VASP, 6 runs (100 atoms): 490 to 1,274 s each on 16 vCPUs (AMD EPYC, Intel Xeon).", "r²SCAN response to a field in VASP, 4 runs (100 atoms): 2,149 to 3,060 s each on 16 vCPUs (AMD EPYC, Intel Xeon).", "r²SCAN+rVV10 force constants in VASP, 4 runs (100 atoms): 420 to 930 s each on 16 vCPUs (AMD EPYC, Intel Xeon).", "r²SCAN+rVV10 elastic constants in VASP, 6 runs (100 atoms): 598 to 1,309 s each on 16 vCPUs (AMD EPYC, Intel Xeon).", "HSE06 levels in VASP, 4 runs (100 atoms): 163 to 210 s each on 16 vCPUs (AMD EPYC).", "r²SCAN optical spectrum in VASP, 4 runs (100 atoms): 392 to 1,023 s each on 16 vCPUs (AMD EPYC)."]}